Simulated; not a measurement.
{"formula": "Zn2NiMn3O8", "space_group": "C2/m", "property": "electric field gradients and quadrupole couplings", "method": {"name": "r²SCAN+U (U = 2.4 eV on Ni and 1.7 eV on Mn)", "program": "our DFT code", "known_error": "In our tests on 74 crystals, none a known magnet or with a U, 83 quadrupole couplings lay typically 10% from the measured ones, but small ones can be far off, and in four salts with nearly degenerate d orbitals Fe's Mössbauer splittings were mostly 1.6 to 3 times too large."}, "notes": ["The gradients are for atoms at rest. Vzz is the tensor's principal value of largest size. A coupling is the size of eQVzz/h, for the isotope's tabulated quadrupole moment Q (Stone, IAEA, INDC(NDS)-0833, 2021). A site's number counts its element's sites in the structure's order.", "The gradient at Ni is less sure than the known error says. In our repeats of gradients over 0.3 × 10²¹ V/m² that passed our other checks, our DFT code's and VASP's sizes differed by over a quarter at 17 of 48 sites of Ni and 12 of 44 of Ir, against 4% of all others.", "The gradients are those of the magnetic state, whose order, uneven filling of the orbitals or slight distortion can give a site a gradient or an asymmetry that the structure's symmetry forbids. Where it makes a site's atoms differ, the largest is given. An NQR line leaves out the hyperfine field of that order, which would split it.", "The remaining notes are on the crystal's structure and ground state.", "In our tests on oxides, the gap in r²SCAN with a U missed measured ones by 0.5 eV on average, and was about as often too wide as too narrow.", "r²SCAN+U can choose the wrong magnetic order, or give one to a crystal that really has none."], "caution": "Some of these results are doubtful; see the notes after them.", "structure": {"cell": {"a": 10.063, "b": 5.954, "c": 5.962, "beta": 124.95}, "sites": [["Zn", "4i", 0.3748, 0, 0.6017], ["Ni", "2a", 0, 0, 0], ["Mn", "2c", 0, 0, 0.5], ["Mn", "4e", 0.25, 0.25, 0], ["O", "4i", 0.2305, 0, 0.7182], ["O", "4i", 0.2453, 0, 0.1994], ["O", "8j", 0.0128, 0.2247, 0.7458]], "relaxed_in": "r²SCAN+U (U = 2.4 eV on Ni and 1.7 eV on Mn)", "starting_structure": "a guess, made by putting other elements into another crystal's structure, and relaxing or resizing it with learned potentials"}, "values": {"sites": {"Zn": {"Vzz_1e21_V_per_m2": -1.96, "asymmetry": 0.11, "isotope": "67Zn", "quadrupole_coupling_size_MHz": 5.79, "highest_NQR_line_MHz": 1.73}, "Ni": {"Vzz_1e21_V_per_m2": -2.3, "asymmetry": 0.34, "isotope": "61Ni", "quadrupole_coupling_size_MHz": 9.01, "highest_NQR_line_MHz": 4.59}, "Mn1": {"Vzz_1e21_V_per_m2": -2.79, "asymmetry": 0.02, "Vzz_axis": "towards a neighbouring O", "isotope": "55Mn", "quadrupole_coupling_size_MHz": 22.3, "highest_NQR_line_MHz": 6.68}, "Mn2": {"Vzz_1e21_V_per_m2": -4.28, "asymmetry": 0.28, "Vzz_axis": "at 86° to its shortest bond (to O)", "isotope": "55Mn", "quadrupole_coupling_size_MHz": 34.2, "highest_NQR_line_MHz": 10.1}, "O1": {"Vzz_1e21_V_per_m2": 6.18, "asymmetry": 0.7, "isotope": "17O", "quadrupole_coupling_size_MHz": 3.83, "highest_NQR_line_MHz": 1.06}, "O2": {"Vzz_1e21_V_per_m2": -3.27, "asymmetry": 0.31, "isotope": "17O", "quadrupole_coupling_size_MHz": 2.02, "highest_NQR_line_MHz": 0.595}, "O3": {"Vzz_1e21_V_per_m2": -4.22, "asymmetry": 0.91, "isotope": "17O", "quadrupole_coupling_size_MHz": 2.61, "highest_NQR_line_MHz": 0.701}}}, "ground_state": {"method": "r²SCAN+U", "program": "our DFT code", "energy_above_hull_meV_per_atom": 15, "magnetic_order": "ferrimagnetic"}, "notes_on_the_results": {"notes": ["By Löwdin's projections, Mn1's d orbitals hold 4.96 electrons, and dxy + dx²−y² − (dxz + dyz)/2 − dz² is −0.04, with z along the axis of Vzz; Mn2's d orbitals hold 5.04 electrons, and dxy + dx²−y² − (dxz + dyz)/2 − dz² is −0.38, with z along the axis of Vzz. These counts move charge from anions to cations, so they compare only between sites with like neighbours, and to about 0.03 electron. A positive imbalance makes Vzz more positive, but uneven p orbitals, which aren't counted, often outweigh it.", "Where the asymmetry is near 1, Vzz's sign and axis say little.", "The remaining notes are on the crystal's structure and ground state.", "The electrons with a U may settle in several states, and this is the lowest that a search found in this cell."]}, "run_times": {"this_property": ["Our DFT code, r²SCAN+U single point with electric field gradients (14 atoms, 294 k-points, spin-polarised): 28 s on 16 vCPUs (AMD EPYC).", "Our DFT code, r²SCAN+U single point (14 atoms, 294 k-points, spin-polarised): 37 s on 16 vCPUs (AMD EPYC).", "Together these used 17 vCPU-minutes."]}}